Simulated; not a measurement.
{"formula": "RbCrO3Cl", "space_group": "P2_1/c", "property": "surface energy and band edges", "of": {"face": "(1 0 0)", "termination": "Cl, with CrO at 1.84 Å beneath it as cut"}, "method": {"name": "r²SCAN on a slab, with HSE06 for the band edges that are marked so", "program": "dft", "known_error": "In our tests on ten faces, ionisation energies were on average 0.4 eV off in HSE06 and 0.8 in r²SCAN, and up to 1.1 and 1.7 too low (MgO), and seven faces' affinities 0.3 and 0.4 eV off on average, and up to 0.9 and 1.2; the surface energy is untested."}, "notes": ["The cut breaks 13.1 Rb–Cl (3.56 to 3.75 Å) bonds per nm², for the two new faces together.", "The slab is bare and stoichiometric. A learned potential (PET-OMat) chose its cut and starting positions, from which r²SCAN relaxed it, with its middle held. A reconstruction may have been missed.", "The remaining notes are on the crystal's structure and ground state.", "In a chromate or an alkali metal's vanadate, the gap in r²SCAN can be too wide, as four were by 15 to 23% in our tests."], "caution": "Some of these results are doubtful; see the notes after them.", "structure": {"cell": {"a": 8.038, "b": 7.583, "c": 8.023, "beta": 90.9}, "sites": [["Rb", "4e", 0.1833, 0.1446, 0.1353], ["Cr", "4e", 0.2223, 0.6275, 0.1299], ["Cl", "4e", 0.4521, 0.7213, 0.6411], ["O", "4e", 0.0718, 0.7341, 0.6178], ["O", "4e", 0.2072, 0.5113, 0.2953], ["O", "4e", 0.2233, 0.5011, 0.9707]], "relaxed_in": "r²SCAN", "starting_structure": "a measured one from the Crystallography Open Database", "slab": {"atoms": 72, "thickness_A": 24.1, "surface_cell": {"a": 7.58, "b": 8.02, "gamma": 90.0}}}, "values": {"surface_energy_J_per_m2": 0.069, "ionisation_energy_eV": 7.9, "electron_affinity_eV": 4.78, "ionisation_energy_hse06_eV": 8.72, "electron_affinity_hse06_eV": 4.33, "gap_at_face_eV": 3.13, "tensile_surface_stress_averaged_over_directions_N_per_m": 0.1, "outer_atoms_move_out_from_slab_middle_A": {"Cl": 0.01}}, "ground_state": {"method": "r²SCAN", "program": "dft", "energy_above_hull_meV_per_atom": 5, "magnetic_order": "none"}, "notes_on_the_results": {"notes": ["The face is weakly bound and r²SCAN lacks long-range dispersion forces, so its surface energy may be too low.", "Another cut of this face gives 0.17 J/m²."]}, "run_times": {"this_property": ["The learned potential PET-OMat, first guess at the structure, which DFT may not use (24 atoms): 14 s on 4 vCPUs (AMD EPYC).", "The learned potential PET-OMat, screening and relaxations of candidate slabs, 4 runs: from 7 s (at most 200 atoms) to 18 min (at most 128 atoms, 16 faces) on 16 vCPUs (AMD EPYC), summing to 25 min.", "r²SCAN relaxation in a fixed cell, 12 runs (6 k-points, cell with vacuum): from 25 s (48 atoms, 5 steps) to 63 s (72 atoms, 8 steps) on 16 vCPUs, summing to 8.1 min.", "r²SCAN single point, 15 runs (cell with vacuum): from 12 s to 76 s (both of those: 48 atoms, 9 k-points) on 16 vCPUs, summing to 6.9 min.", "r²SCAN single point, 6 runs: from 13 s (24 atoms, 3×3×3 k-mesh) to 50 s (48 atoms, 4 k-points, cell with vacuum) on 4 vCPUs, summing to 3.1 min.", "r²SCAN single point with band energies, 6 runs (72 atoms, cell with vacuum): from 45 s to 84 s (both of those: 9 k-points, bands at 16 k-points) on 16 vCPUs, summing to 6.5 min.", "r²SCAN single point with band energies, 2 runs (24 atoms, bands at 1 k-point): 12 s (12 k-points) and 17 s (3×3×3 k-mesh) on 4 vCPUs.", "HSE06 single point with band energies (24 atoms, 12 k-points, bands at 1 k-point): 22 s on 16 vCPUs (AMD EPYC).", "HSE06 single point, 6 runs (48 atoms, 4 k-points, cell with vacuum): 54 s to 1.9 min each on 16 vCPUs, summing to 7.9 min.", "Together these used 15 vCPU-hours.", "These runs were for 6 cuts of its faces together."]}}